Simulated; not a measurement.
{"formula": "La2Ni4Ga5", "space_group": "Fmmm", "property": "plasma frequency and Fermi velocity", "method": {"name": "r²SCAN", "program": "The DFT code and BoltzTraP2 26.3.1", "known_error": "In our tests on 28 metals, its plasma frequencies missed the measured ones by 13% in the median and were mostly too high, most of all in the magnets Fe and FeSn, at 1.7 and 2.6 times the measured."}, "notes": ["BoltzTraP2 interpolated the bands from 3780 irreducible k-points. The sums over the Fermi surface are at 300 K, without spin–orbit coupling. The plasma frequency is Drude's, unscreened. All electrons are taken to have one mean free path λ, which isn't calculated. Correlations that make electrons heavier are left out."], "values": {"plasma_frequency_eV": 3.48, "rms_fermi_velocity_1e5_m_per_s": 4.36, "resistivity_times_mean_free_path_1e-16_ohm_m2": 18.5, "lowest_plasma_frequency_eV": 2.64, "highest_plasma_frequency_eV": 3.96, "resistivity_times_mean_free_path_along_best_axis_1e-16_ohm_m2": 15.5, "resistivity_times_mean_free_path_along_worst_axis_1e-16_ohm_m2": 28.7}, "structure": {"cell": {"a": 5.331, "b": 9.355, "c": 15.126}, "sites": [["La", "8i", 0, 0, 0.363], ["Ni", "16m", 0, 0.1534, 0.1307], ["Ga", "4a", 0, 0, 0], ["Ga", "8e", 0.25, 0.25, 0], ["Ga", "8f", 0.25, 0.25, 0.25]], "relaxed_in": "r²SCAN", "starting_structure": "a calculated one from the Alexandria database"}, "ground_state": {"method": "r²SCAN", "program": "dft", "energy_above_hull_meV_per_atom": 55, "magnetic_order": "none"}, "notes_on_the_results": {"notes": ["The plasma frequency is 3.96 eV along a, 3.71 along b and 2.64 along c, with a root mean square of 3.48. On their own k-mesh, these sums have 0.42 states per eV and atom at the Fermi level.", "The resistivity times λ is 15.5 × 10⁻¹⁶ Ω m² along a, 16.0 along b and 28.7 along c, with a harmonic mean of 18.5."]}, "run_times": {"this_property": ["r²SCAN single point with band energies, 11 runs (11 atoms, 240 k-points): from 9 s (bands at 80 k-points) to 47 s (bands at 1,260 k-points) on 16 vCPUs (AMD EPYC), summing to 5.0 min.", "BoltzTraP2, band interpolation and Boltzmann transport, 4 runs (11 atoms, 6 bands): from 4 s (80 irreducible k-points) to 12 s (1,330 irreducible k-points) on 4 vCPUs (AMD EPYC), summing to 27 s.", "BoltzTraP2, band interpolation and Boltzmann transport (11 atoms, 6 bands, 3,780 irreducible k-points): 57 s on 32 vCPUs (AMD EPYC).", "Together these used 1.9 vCPU-hours."]}}